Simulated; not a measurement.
{"material": "amorphous In₅₆Zn₂₀Mg₁₉Ga₅ oxide", "nominal_atomic_percent": {"Ga": 2.17, "In": 24.3, "Mg": 8.24, "O": 56.62, "Zn": 8.68}, "how_its_cells_were_made": "The learned potential PET-MAD-S 1.6 cooled 6 melts of about 100 atoms (starting temperature 3100 to 3400 K) at 69 to 220 K/ps, with its pressure corrected to DFT's, to 45% of their starting temperature, and then to 300 K in a few ps. VASP, in r²SCAN+rVV10 without spin, then relaxed each glass's atoms and volume at 0 K. Springs kept the hot anions from pairing. So fast a quench leaves more disorder than a real glass has, and the composition may really crystallise or unmix.", "cell": "Number 1 of 6. One cell's values scatter about the glass's.", "atoms_in_the_cell": {"Ga": 2, "In": 24, "Mg": 8, "O": 56, "Zn": 9}, "structure": {"method": "A learned potential's quench, last relaxed in r²SCAN+rVV10 by our DFT code.", "cubic_cell_side_angstrom": 10.76, "positions_angstrom": {"Ga": [[9.83, 6.92, 5.18], [5.41, 2.05, 4.76]], "In": [[2.37, 3.04, 3.28], [3.84, 7.81, 7.47], [8.94, 3.39, 6.43], [8.05, 9.65, 4.6], [0.86, 6.59, 8.34], [2.79, 0.09, 1.95], [8.01, 1.8, 2.92], [6.19, 8.04, 9.85], [7.24, 4.91, 3.87], [4.86, 7.8, 4.31], [3.55, 10.6, 5.07], [6.05, 10.52, 7.44], [9.92, 6.79, 0.95], [1.9, 6.18, 3.16], [6.34, 2.99, 8.27], [5.23, 5.11, 1.34], [5.79, 2.11, 0.47], [1.36, 4.42, 5.99], [8.95, 8.45, 8.32], [3.53, 1.99, 7.89], [2.04, 3.66, 0.33], [3.52, 7.73, 0.51], [0.91, 9.69, 9.8], [0.21, 0.93, 4.72]], "Mg": [[7.02, 7.48, 1.98], [8.27, 4.14, 0.97], [0.74, 9.2, 6.87], [10.2, 4.14, 3.2], [7.65, 5.35, 9.46], [5.75, 10.2, 2.24], [10.26, 9.45, 2.31], [3.96, 10.64, 9.91]], "O": [[1.9, 2.67, 6.95], [0.22, 5.63, 4.56], [3.4, 6.1, 1.65], [10.49, 7.77, 9.77], [6.75, 6.18, 0.32], [8.82, 5.51, 2.39], [10.12, 1.65, 6.6], [1.58, 10.38, 5.67], [2.7, 7.58, 4.52], [8.1, 6.33, 5.23], [4.01, 9.66, 3.24], [7.41, 7.04, 8.45], [0.63, 2.9, 4.38], [10.47, 4.63, 7.37], [10.37, 10.52, 0.52], [6.52, 0.8, 4.05], [7.62, 9.66, 9.42], [1.19, 4.47, 2.11], [5.13, 6.58, 6.17], [3.77, 1.64, 3.86], [4.5, 3.91, 7.77], [1.09, 10.46, 3.07], [4.73, 1.15, 6.33], [4.72, 9.19, 6.04], [7.87, 9.63, 6.65], [10.32, 7.56, 6.9], [4.54, 0.55, 0.95], [9.37, 5.19, 10.39], [2.51, 5.9, 7.17], [10.04, 8.59, 4.4], [10.37, 10.17, 8.17], [9.29, 0.26, 3.64], [7.09, 3.45, 10.17], [8.68, 8.46, 1.44], [6.59, 3.52, 2.11], [2.31, 0.58, 8.94], [5.45, 8.54, 0.98], [1.95, 8.46, 8.2], [6.63, 8.76, 3.49], [2.95, 4.63, 4.52], [9.48, 2.78, 1.78], [0.74, 7.66, 2.06], [4.27, 6.84, 9.45], [1.67, 5.17, 9.71], [0.46, 2.54, 9.89], [7.22, 0.64, 1.29], [1.84, 1.92, 1.53], [7.59, 4.51, 7.58], [5.8, 6.23, 3.1], [4.89, 9.33, 8.72], [5.85, 3.76, 5.1], [7.39, 1.57, 7.24], [2.6, 9.51, 0.25], [8.63, 3.38, 4.39], [5.19, 1.35, 9.1], [4.16, 3.64, 0.26]], "Zn": [[8.89, 0.44, 7.5], [3.48, 5.15, 8.85], [6.94, 6.23, 6.75], [0.72, 1.6, 8.13], [10.66, 1.64, 0.83], [8.39, 10.16, 0.35], [10.53, 4.19, 9.27], [4.37, 4.81, 5.88], [1.36, 8.82, 4.05]]}}, "density": {"method": "The volume that VASP's r²SCAN+rVV10 gave after the learned potential's quench.", "known_error": "It was 4% from the measured density (root mean square) in 45 oxide glasses and dense films.", "g_per_cm3": 6.1}, "thermal_conductivity": {"method": "Calculated by the harmonic theory of Allen and Feldman, in r²SCAN+rVV10 without spin, by our plane-wave PAW DFT code. That relaxed the cell's atoms again at its volume, to 0.003 eV/Å, and found its force constants by perturbation theory, at 500 eV and Γ. They were interpolated to 4×4×4 wavevectors, with the long-ranged forces of the Born charges. A mode's diffusivity sums its couplings to the others by the heat flux, and we gave that sum's delta function a Gaussian's standard deviation of 1.1 meV, which is four spacings of the lower half of the modes. The modes have Bose–Einstein statistics, and the structure is frozen at every temperature. Anharmonicity, the long free paths of sound waves, any electrons' heat and a film's interfaces are left out.", "known_error": "It usually reads low, and it failed its check on films. For about 55 bulk oxide glasses at room temperature, it gave a median 0.8 of the measured value, and 0.65 to 1.1 for eight in ten. About a quarter of those were measured as diffusivities, which we multiplied by our own heat capacities. For 19 oxide and nitride films the median was 0.8 too, but that range was 0.5 to 1.6, and it predicted the changes between one laboratory's films no better than assuming none. In–Zn and In–Ga–Zn oxides read 0.45 to 0.75, and no oxide of Hf or Zr could be checked. Other temperatures are nearly unchecked, and the cold values can be much lower still, as Si₃N₄'s was at 100 K.", "at_300_k_w_per_m_k": 0.805, "along_x_y_and_z_at_300_k_w_per_m_k": [0.84, 0.821, 0.753], "by_temperature_w_per_m_k": {"100 K": 0.444, "150 K": 0.589, "200 K": 0.689, "250 K": 0.758, "300 K": 0.805, "400 K": 0.861, "500 K": 0.891, "600 K": 0.908}}, "dielectric_response": {"method": "Perturbation theory in r²SCAN+rVV10 by our DFT code, on a shifted 2×2×2 mesh, with the ions' part from the harmonic modes at Γ. One soft mode can dominate that part in a cell.", "known_error": "These weren't themselves checked against measurements. In 356 oxide cells both constants were a median 2% above those of a method in VASP, whose static constant erred by about 25% against measured oxides. That one was 1.6 to 1.8 times too high for five of nine films with much La or Zr, and only 0.4 to 0.6 of the four highest measured constants, those of Nb₂O₅, SrTa₂O₆, LaLuO₃ and a bismuth borate.", "electronic_dielectric_constant": 4.22, "static_dielectric_constant": 15.3, "mean_born_charges_e": {"Ga": 2.83, "In": 3.22, "Mg": 2.05, "O": -2.11, "Zn": 2.1}}, "notes_on_the_results": {"remarks": ["1 of the 6 melts showed Bragg peaks at first, and ended amorphous only when cooled again, faster."]}, "run_times": ["r²SCAN+rVV10 relaxation, perturbation theory with a field and Allen–Feldman sums in our DFT code (99 atoms): 670 s on 16 vCPUs (AMD EPYC)."]}